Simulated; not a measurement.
{"formula": "ScTaPd6", "space_group": "P4/mmm", "property": "orbital make-up of the electronic states", "method": {"name": "r²SCAN, with Löwdin's projections of the states", "program": "our DFT code", "known_error": "In our tests on 61 crystals, our DFT code and VASP agreed within 0.05 eV on a centre and 1 point on a share nine times in ten, but another choice of orbitals often changes a share by 10 to 60% of itself, and typically moves a centre by 0.1 eV, or by 0.3 for an early metal's d and 0.7 for a metal's p."}, "notes": ["Our DFT code projects the states on free atoms' orbitals, made orthogonal by Löwdin's method, and our own script averages over energy, so counts and shares are approximate.", "A shell's centre is the mean energy of the middle 80% of its filled states, over all its element's atoms, and its marks are the means around their 10% and 90% points. Its count includes its share of the bonds, so a formally empty shell has one too.", "Energies are from the Fermi level, and states are counted down to −12 eV, or −17 for Sc 3d and Ta 5d. A shell may have gaps between its marks, so its centre is a mean and needn't be a level. Weight in a distant band can pull a mark far out, and the centre too.", "Densities of states are of both spins, and are converged to about 5%, except beside narrow peaks and in dips. Those at the Fermi level are averaged over about 0.1 eV, so beside a steep edge they take in its tail.", "The rest of the states lies in shells that aren't named, such as most elements' outer s, or in no orbital, as between the atoms. Most metals' empty p shells aren't projected on, so their neighbours' counts and shares take in part of that weight.", "The d shell of Sc is wide enough to take in part of the neighbours' states, so its weight in the filled states and at the Fermi level can be too high.", "These states are calculated without spin–orbit coupling, which would split Ta 5d."], "values": {"filled_shells": {"Sc 3d": {"electrons_per_atom": 1.7, "centre_eV": -3.52, "lower_mark_eV": -5.7, "upper_mark_eV": -1.4}, "Ta 5d": {"electrons_per_atom": 3.7, "centre_eV": -4.13, "lower_mark_eV": -6.3, "upper_mark_eV": -1.2}, "Pd 4d": {"electrons_per_atom": 9.3, "centre_eV": -4.04, "lower_mark_eV": -5.9, "upper_mark_eV": -2.1}}, "states_at_the_fermi_level_per_eV_per_atom": 0.24, "mean_states_per_eV_per_atom_in_ranges_from_the_fermi_level": {"−1.5 to 0 eV": 0.24, "−0.3 to 0 eV": 0.099, "0 to 0.3 eV": 0.72, "0 to 1.5 eV": 1.15}, "shares_at_the_fermi_level_percent": {"Ta 5d": 55, "Pd 4d": 22, "Sc 3d": 3, "the rest": 20}, "states_at_the_fermi_level_per_eV_per_atom_of_its_element": {"Sc 3d": 0.05, "Ta 5d": 1.06, "Pd 4d": 0.073}}, "structure": {"cell": {"a": 3.945, "c": 7.918}, "sites": [["Sc", "1a", 0, 0, 0], ["Ta", "1b", 0, 0, 0.5], ["Pd", "1c", 0.5, 0.5, 0], ["Pd", "1d", 0.5, 0.5, 0.5], ["Pd", "4i", 0, 0.5, 0.2579]], "relaxed_in": "r²SCAN", "starting_structure": "a calculated one from the Alexandria database"}, "ground_state": {"method": "r²SCAN", "program": "our DFT code", "energy_above_hull_meV_per_atom": 10, "magnetic_order": "none"}, "notes_on_the_results": {"notes": ["Within 1.5 eV of the Fermi level the density of states, per eV and atom and averaged over about 0.1 eV, is highest (1.60) at +0.75 eV. It stays above half of that from +0.18 to +1.48 eV. Within 1.5 eV of the Fermi level it is lowest (0.053) at −0.30 eV."]}, "run_times": {"this_property": ["Our DFT code, r²SCAN single point with density of states (8 atoms, 405 k-points, 2,601-point k-mesh for the density of states): 17 s on 16 vCPUs (AMD EPYC)."]}}